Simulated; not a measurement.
{"material": "amorphous SiO₂/largely crystalline HfO₂ with an oxide layer of 50% Tm and 50% Zr", "family": "dipole layers between amorphous silica and largely crystalline hafnia", "design": {"dopant": "Tm", "codopant": "Zr", "share": 50}, "added_cations_1e14_per_cm2": {"Tm": 3.63, "Zr": 3.63}, "method": "Learned potentials made this structure. NEP89 quenched the two films, and PET-MAD relaxed them, and then, with every mass set to 25 u, melted the middle of the stack at 5000 K, held it at 3200 K for 4.5 ps, cooled it to 1400 K in 9 ps and then to 100 K, and relaxed it. r²SCAN in our DFT code at 500 eV (PAW, Γ point, dipole correction) then relaxed it for up to 12 steps, towards 0.12 eV/Å. Atoms tagged 0 stayed where the potentials put them, and those tagged 2 moved as one body. The undoped stacks' and crystalline oxides' values were calculated beforehand in our DFT code, with the same PAW files. A threshold shift is the vacuum step of a blank, which is the same stack with a layer of HfO₂, less this stack's. The learned potential is poor for open 4f shells, so it melted Lu in place of Tm, and only the DFT relaxation tells the two apart. There Tm is trivalent, with its 4f electrons held in the core, so their levels are left out of the gap.", "check_against_measurements": "This method missed its check: for six elements, differences between mean shifts were 0.32 V off, where 0.25 was allowed and predicting no change gives 0.44. That supports a large change's direction, and not its size. The other quantities are unchecked. No measured shift was compared for Tm. No measured shift was compared for Zr.", "limits": "There is no silicon channel, gate metal or fixed charge, and the layer was put at the interface by hand. The potentials have no explicit long-range electrostatics. PET-MAD's energies favour large dipoles more than r²SCAN's do, so it probably exaggerates differences between layers. The slab's free faces can set its gap. The melt's height is fixed by an assumed volume for each oxide, which the added thickness mostly repeats.", "note": "This is one small glass. Its step scatters from glass to glass by 0.6 to 1.2 V, depending on the layer, so only the mean of many is a prediction. A state's shares are as our DFT code divides it among the atoms, and another division would give other shares.", "caution": "Some of these results are doubtful; see the notes after them.", "zero_of_the_shifts": "The blank only adds HfO₂ to HfO₂, which should shift nothing, yet its vacuum step lies 0.26 ± 0.05 V from that of the stack with no layer, for an unknown cause. So the zero of these shifts is unsure by about that much, and those from the blank were mostly more negative than the measured ones. This layer's mean shift is negative from the blank and positive from the stack with no layer, so the calculation doesn't show which way it moves a threshold.", "threshold_shift_of_all_cells_V": {"mean": -0.135, "standard_error": 0.071, "cells": 128, "mean_from_the_stack_with_no_layer": 0.13}, "r2SCAN": {"vacuum_step_hafnia_less_silica_eV": -1.093, "slab_gap_eV": 4.163, "highest_filled_state_shares": {"O": 0.96, "Si": 0.0, "Hf": 0.04, "Tm": 0.0, "Zr": 0.0}, "lowest_empty_state_shares": {"O": 0.37, "Si": 0.0, "Hf": 0.3, "Tm": 0.02, "Zr": 0.31}, "threshold_shift_V": -0.5, "largest_force_left_eV_per_angstrom": 0.104, "dopants": {"Tm": {"effective_coordination_number": 5.72, "oxygen_bond_angstrom": 2.241, "share_of_its_oxygens_on_Si": 0.16, "share_of_its_oxygens_on_Hf": 0.79}, "Zr": {"effective_coordination_number": 5.6, "oxygen_bond_angstrom": 2.09, "share_of_its_oxygens_on_Si": 0.25, "share_of_its_oxygens_on_Hf": 0.65}}, "Si_O_Si_bridges": 43, "oxygens_on_one_Si": 10, "O_O_bonds": 0}, "structure_from_the_learned_potentials": {"cell_angstrom": [10.5, 10.5, 29.0], "elements": "O O O Si O O Si O O Si Si Si O O Si Si O Si O Si O Si Si Si O O Si O Si O O O Si Si O O Si O O Si O O Si O O O O O O O O O O Si O Si Si O O Si O O O O O O O O Si O O O O O O O Hf Hf Hf Hf Hf Hf O Hf O Hf O O O O Hf O Hf O O O Hf O O Hf O O O O O O Hf Hf O O O O Hf Hf O O O O O O O O O O Hf O O O O O Hf Hf Hf Hf O Hf O Hf O O O O O Hf O O O O O O O Tm O Zr Zr O O O Tm O O O Tm Tm Zr Zr", "tags": "1001000010000011101111011111001000101000010000101111001100011000011101012112222121111112122211222211221111112121212121112122212122112222121212211111111111111111111111", "positions_angstrom": [[8.608, 4.102, 14.555], [1.394, 6.51, 7.481], [8.62, 4.161, 5.224], [0.546, 6.145, 10.911], [8.257, 10.079, 8.763], [5.277, 7.773, 5.696], [3.845, 8.242, 6.263], [9.301, 0.424, 6.662], [5.113, 8.315, 10.218], [4.896, 7.31, 8.974], [1.675, 0.043, 8.849], [8.517, 4.153, 8.352], [9.757, 8.275, 7.395], [2.667, 0.768, 7.812], [8.453, 9.929, 10.431], [7.004, 2.046, 11.064], [5.724, 2.274, 12.056], [6.628, 7.547, 6.549], [4.356, 5.91, 9.581], [1.704, 2.414, 13.426], [4.056, 2.226, 10.031], [7.405, 5.022, 14.132], [4.367, 3.67, 6.266], [4.716, 8.145, 11.793], [9.948, 10.354, 10.917], [10.016, 4.996, 11.409], [8.477, 4.558, 11.321], [7.376, 6.557, 14.758], [2.022, 5.938, 6.098], [6.277, 7.185, 8.116], [8.195, 8.569, 11.284], [3.202, 4.806, 6.132], [3.911, 0.792, 6.802], [8.727, 9.536, 7.313], [6.539, 2.517, 9.574], [3.847, 7.892, 7.867], [0.836, 0.242, 11.616], [3.892, 2.138, 5.844], [4.679, 3.568, 7.856], [0.535, 7.675, 8.202], [0.061, 2.708, 6.392], [8.222, 2.979, 11.563], [7.195, 4.681, 5.894], [7.486, 8.92, 6.482], [1.434, 8.998, 8.445], [0.747, 5.16, 5.382], [3.926, 2.052, 16.857], [3.81, 9.864, 6.021], [0.071, 7.039, 9.637], [7.407, 0.507, 11.048], [5.901, 7.676, 12.745], [3.221, 2.055, 12.69], [7.202, 4.192, 7.432], [10.064, 4.243, 6.043], [7.588, 5.35, 12.479], [3.475, 5.63, 10.92], [5.148, 2.332, 8.784], [7.341, 6.294, 5.833], [0.371, 0.977, 8.648], [4.24, 2.72, 11.571], [1.98, 0.165, 10.439], [2.702, 7.331, 5.509], [9.688, 4.899, 7.495], [8.979, 2.593, 8.468], [5.714, 4.137, 5.416], [1.932, 5.391, 10.538], [4.052, 4.319, 11.664], [8.125, 4.86, 9.759], [9.943, 1.676, 7.517], [0.732, 7.06, 12.215], [5.21, 1.019, 7.798], [1.356, 9.783, 12.83], [10.039, 0.934, 23.776], [8.09, 3.226, 17.968], [1.35, 4.066, 17.549], [1.29, 3.328, 21.76], [3.043, 4.745, 22.242], [1.29, 2.082, 23.348], [8.296, 7.327, 23.351], [1.122, 3.542, 19.528], [6.542, 4.746, 22.241], [8.114, 2.586, 19.853], [9.886, 4.719, 19.982], [7.776, 8.069, 13.199], [6.473, 9.494, 20.201], [3.836, 8.856, 16.536], [5.99, 4.493, 14.858], [8.301, 8.576, 21.769], [3.169, 9.978, 20.032], [1.292, 5.855, 21.961], [10.043, 9.991, 22.254], [1.294, 8.577, 21.768], [1.37, 9.476, 18.836], [2.957, 4.63, 20.002], [10.046, 8.623, 23.731], [3.041, 8.625, 23.724], [8.291, 2.08, 23.346], [3.04, 3.378, 23.716], [7.357, 9.635, 14.24], [8.317, 5.415, 18.692], [10.04, 3.376, 23.722], [4.791, 0.607, 21.958], [0.335, 0.277, 17.595], [5.849, 8.091, 16.472], [4.184, 4.947, 17.382], [5.124, 9.954, 18.011], [4.097, 1.146, 18.635], [4.744, 8.565, 19.644], [4.793, 5.859, 21.953], [6.57, 5.211, 17.565], [6.539, 3.376, 23.712], [3.58, 6.952, 11.863], [3.04, 9.993, 22.25], [5.509, 6.137, 16.108], [3.046, 6.182, 23.77], [3.167, 7.986, 18.309], [8.294, 0.603, 21.962], [10.017, 2.217, 19.345], [0.687, 7.873, 17.912], [2.228, 1.912, 18.969], [3.041, 0.937, 23.772], [7.198, 1.366, 16.293], [1.289, 0.605, 21.963], [4.789, 3.333, 21.758], [6.541, 9.994, 22.25], [10.147, 9.722, 20.042], [6.543, 6.183, 23.769], [6.873, 4.498, 20.096], [8.297, 3.328, 21.76], [8.294, 5.856, 21.958], [6.668, 9.955, 16.007], [8.301, 9.254, 19.44], [4.79, 2.083, 23.342], [4.794, 7.329, 23.348], [10.042, 6.181, 23.774], [10.043, 4.743, 22.246], [7.883, 0.786, 19.096], [1.293, 7.328, 23.352], [4.135, 9.546, 12.316], [6.544, 8.625, 23.722], [5.267, 6.716, 19.454], [4.792, 8.581, 21.766], [6.539, 0.936, 23.77], [4.898, 4.778, 19.282], [0.886, 6.494, 15.5], [8.365, 7.395, 18.718], [9.611, 8.2, 14.405], [5.431, 2.648, 18.902], [4.73, 10.263, 15.233], [0.725, 1.726, 12.315], [10.351, 2.331, 16.215], [6.011, 3.084, 16.793], [1.345, 3.835, 13.974], [0.981, 7.885, 13.95], [9.055, 1.296, 17.378], [3.659, 6.903, 15.853], [8.38, 9.582, 17.218], [9.36, 5.579, 17.04], [2.221, 6.152, 17.278], [2.446, 9.002, 14.976], [2.661, 10.386, 17.383], [1.997, 1.398, 14.717], [9.531, 7.625, 16.625], [10.414, 4.377, 15.53], [3.278, 10.425, 13.824], [1.74, 1.745, 16.835]]}, "structure_after_r2SCAN": {"cell_angstrom": [10.5, 10.5, 29.0], "elements": "O O O Si O O Si O O Si Si Si O O Si Si O Si O Si O Si Si Si O O Si O Si O O O Si Si O O Si O O Si O O Si O O O O O O O O O O Si O Si Si O O Si O O O O O O O O Si O O O O O O O Hf Hf Hf Hf Hf Hf O Hf O Hf O O O O Hf O Hf O O O Hf O O Hf O O O O O O Hf Hf O O O O Hf Hf O O O O O O O O O O Hf O O O O O Hf Hf Hf Hf O Hf O Hf O O O O O Hf O O O O O O O Tm O Zr Zr O O O Tm O O O Tm Tm Zr Zr", "tags": "1001000010000011101111011111001000101000010000101111001100011000011101012112222121111112122211222211221111112121212121112122212122112222121212211111111111111111111111", "positions_angstrom": [[8.709, 4.223, 14.389], [1.394, 6.51, 7.481], [8.62, 4.161, 5.224], [0.586, 6.126, 10.871], [8.257, 10.079, 8.763], [5.277, 7.773, 5.696], [3.845, 8.242, 6.263], [9.301, 0.424, 6.662], [5.146, 8.331, 10.19], [4.896, 7.31, 8.974], [1.675, 0.043, 8.849], [8.517, 4.153, 8.352], [9.757, 8.275, 7.395], [2.667, 0.768, 7.812], [8.457, 9.952, 10.403], [7.026, 2.053, 11.052], [5.746, 2.292, 12.043], [6.628, 7.547, 6.549], [4.383, 5.915, 9.583], [1.71, 2.532, 13.27], [4.058, 2.263, 10.012], [7.51, 5.151, 13.981], [4.367, 3.67, 6.266], [4.758, 8.194, 11.766], [9.938, 10.404, 10.893], [10.073, 4.959, 11.353], [8.524, 4.565, 11.268], [7.541, 6.684, 14.608], [2.022, 5.938, 6.098], [6.277, 7.185, 8.116], [8.227, 8.553, 11.168], [3.202, 4.806, 6.132], [3.911, 0.792, 6.802], [8.727, 9.536, 7.313], [6.544, 2.52, 9.565], [3.847, 7.892, 7.867], [0.824, 0.341, 11.552], [3.892, 2.138, 5.844], [4.679, 3.568, 7.856], [0.535, 7.675, 8.202], [0.061, 2.708, 6.392], [8.246, 2.992, 11.526], [7.195, 4.681, 5.894], [7.486, 8.92, 6.482], [1.434, 8.998, 8.445], [0.747, 5.16, 5.382], [4.06, 2.27, 16.596], [3.81, 9.864, 6.021], [0.071, 7.006, 9.608], [7.405, 0.509, 11.045], [5.952, 7.791, 12.738], [3.217, 2.122, 12.561], [7.202, 4.192, 7.432], [10.064, 4.243, 6.043], [7.618, 5.423, 12.338], [3.515, 5.667, 10.928], [5.148, 2.332, 8.784], [7.341, 6.294, 5.833], [0.371, 0.977, 8.648], [4.292, 2.786, 11.523], [1.995, 0.212, 10.414], [2.702, 7.331, 5.509], [9.688, 4.899, 7.495], [8.979, 2.593, 8.468], [5.714, 4.137, 5.416], [1.986, 5.393, 10.517], [4.131, 4.375, 11.668], [8.135, 4.886, 9.73], [9.943, 1.676, 7.517], [0.776, 7.088, 12.129], [5.21, 1.019, 7.798], [1.372, 9.914, 12.756], [10.21, 1.199, 23.46], [8.22, 3.428, 17.686], [1.49, 4.268, 17.281], [1.461, 3.592, 21.444], [3.213, 5.01, 21.926], [1.46, 2.347, 23.032], [8.466, 7.592, 23.035], [1.262, 3.77, 19.258], [6.713, 5.011, 21.925], [8.228, 2.796, 19.563], [10.068, 4.998, 19.691], [7.866, 8.195, 13.108], [6.64, 9.742, 19.9], [3.973, 9.054, 16.31], [6.076, 4.666, 14.653], [8.472, 8.841, 21.453], [3.351, 10.228, 19.752], [1.462, 6.12, 21.645], [10.213, 10.256, 21.938], [1.464, 8.842, 21.452], [1.537, 9.7, 18.598], [3.097, 4.912, 19.693], [10.216, 8.888, 23.415], [3.212, 8.89, 23.408], [8.462, 2.345, 23.03], [3.21, 3.642, 23.4], [7.474, 9.804, 14.054], [8.454, 5.65, 18.448], [10.211, 3.641, 23.406], [4.961, 0.872, 21.642], [0.476, 0.494, 17.348], [5.99, 8.287, 16.244], [4.323, 5.154, 17.131], [5.292, 10.195, 17.718], [4.244, 1.382, 18.367], [4.924, 8.799, 19.36], [4.964, 6.124, 21.637], [6.708, 5.412, 17.316], [6.71, 3.641, 23.396], [3.632, 6.989, 11.87], [3.21, 10.258, 21.934], [5.626, 6.347, 15.882], [3.217, 6.447, 23.454], [3.311, 8.218, 18.087], [8.464, 0.868, 21.646], [10.15, 2.475, 19.087], [0.835, 8.102, 17.696], [2.37, 2.135, 18.734], [3.212, 1.202, 23.456], [7.339, 1.581, 16.014], [1.46, 0.87, 21.647], [4.959, 3.598, 21.442], [6.711, 10.259, 21.934], [10.302, 9.971, 19.766], [6.714, 6.448, 23.453], [7.025, 4.73, 19.816], [8.468, 3.592, 21.444], [8.464, 6.121, 21.642], [6.785, 10.178, 15.812], [8.467, 9.479, 19.171], [4.96, 2.347, 23.026], [4.965, 7.594, 23.032], [10.212, 6.446, 23.458], [10.213, 5.007, 21.93], [8.047, 0.999, 18.801], [1.464, 7.593, 23.036], [4.14, 9.606, 12.19], [6.715, 8.89, 23.406], [5.432, 6.952, 19.146], [4.963, 8.846, 21.45], [6.709, 1.201, 23.454], [5.055, 5.005, 19.003], [1.03, 6.676, 15.331], [8.499, 7.626, 18.439], [9.723, 8.353, 14.223], [5.585, 2.87, 18.639], [4.849, 10.457, 14.994], [0.71, 1.849, 12.183], [10.486, 2.553, 15.974], [6.158, 3.294, 16.518], [1.446, 3.994, 13.75], [1.102, 8.034, 13.786], [9.189, 1.509, 17.091], [3.785, 7.112, 15.637], [8.522, 9.801, 16.954], [9.491, 5.79, 16.809], [2.368, 6.361, 17.091], [2.549, 9.183, 14.82], [2.814, 10.608, 17.15], [2.013, 1.525, 14.549], [9.666, 7.843, 16.421], [10.549, 4.597, 15.327], [3.363, 10.599, 13.663], [1.857, 1.952, 16.619]]}, "notes_on_the_results": {"known_limit": "Where our DFT code holds a lanthanide's 4f shell in the core, it uses pslibrary's PAW files with an added f projector. That projector was set by agreement with VASP, so a repeat in VASP isn't wholly independent. "}, "run_times": ["melt and quench of 2 cells with the learned potential PET-MAD, 64 runs (166 atoms): 2,627 to 6,850 s each on 4 vCPUs (AMD EPYC, Intel Xeon).", "r²SCAN relaxation in our DFT code, 128 runs (166 atoms): 137 to 1,995 s each on 16 vCPUs (AMD EPYC, Intel Xeon).", "HSE06 single point in our DFT code, 4 runs (166 atoms): 693 to 1,357 s each on 16 vCPUs (AMD EPYC, Intel Xeon)."]}